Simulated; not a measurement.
{"formula": "Y7BCl12", "space_group": "R-3", "property": "magnetic ground state among collinear orders", "method": {"name": "r²SCAN+rVV10", "program": "dft", "known_error": "On oxides and halides that come out as metals without a U in our tests, it told rightly whether a magnet has a net moment or is an antiferromagnet in 25 of 44, and gave moments to 32 of 38 that have no magnetic order. Its competing phases and elements may have used any of our builds. Put on one zero, their energies agreed within 0.13 meV per atom in nine of ten, but about one magnetic run in fifty ended in another state."}, "notes": ["The moments are spins alone, and a site's is that within a sphere whose radius is about 0.4 of its atom's shortest bond.", "A label such as Y1 counts that element's sites, in the structure's order.", "The polarisation is averaged over about 0.1 eV.", "Without a U, r²SCAN+rVV10 can turn an insulating oxide or halide with moments into a metal.", "r²SCAN+rVV10 can give a metal moments that are too large, or that the real one lacks, and can choose the wrong order."], "caution": "Some of these results are doubtful; see the notes after them.", "values": {"magnetic_order": "ferromagnetic", "kind_of_order_is_decided_in_this_method": false, "net_moment_μB_per_formula_unit": 1.95, "magnetisation_T": 0.045, "site_moments_μB": {"Y1": 0.12, "Y2": 0.09, "B": -0.09}, "spin_polarisation_at_fermi_level_percent": 0, "list_of_orders": [{"order": "parallel spins", "energy_meV_per_magnetic_atom": 0}, {"order": "no moments", "energy_meV_per_magnetic_atom": 4.0}]}, "structure": {"cell": {"a": 13.719, "c": 9.275}, "sites": [["Y", "3a", 0, 0, 0], ["Y", "18f", 0.0442, 0.1657, 0.3433], ["B", "3b", 0, 0, 0.5], ["Cl", "18f", 0.0228, 0.5867, 0.1634], ["Cl", "18f", 0.0498, 0.1846, 0.8425]], "relaxed_in": "r²SCAN+rVV10", "starting_structure": "a calculated one from the Alexandria database"}, "ground_state": {"method": "r²SCAN+rVV10", "program": "dft", "energy_above_hull_meV_per_atom": 6}, "notes_on_the_results": {"notes": ["By their coarse meshes of k-points, the list's energies can be several meV off.", "The magnetic order is undecided, since the lowest states are too close to rank with confidence. One of them has no moments, and the values are for another. The pairs that Cl bridges at over 140° are Y–Cl–Y at 5.54 Å (177°).", "This is the lowest state found from seven collinear starts. The list's distances and energies, per Y, are from rougher runs with fewer k-points, on the structure relaxed from parallel spins. With the two compared states relaxed and with the full k-points, the best other state lies 2.6 meV per Y higher."]}}